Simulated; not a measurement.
{"formula": "W", "space_group": "Im-3m", "property": "the elastic constants, and the bulk, shear and Young's moduli", "method": {"name": "small strains, starting from the crystal as relaxed in r²SCAN", "program": "our DFT code", "run_in": "r²SCAN", "as_run": ["Our DFT code strained the relaxed crystal, in r²SCAN."], "in_general": "The cell is strained slightly along each independent direction, its atoms are relaxed, and the elastic constants are read from the stresses, in the ground state's own method and magnetic order. The moduli are Hill's means for a dense polycrystal at 0 K. They say how a perfect crystal gives at first, and nothing of when it yields or breaks. Our DFT code, VASP or ABINIT gives the forces and stresses, and our own scripts fit the constants to them. Outside our DFT code they also relax the atoms, and they correct VASP's stress for its cutoff."}, "notes": ["Our DFT code strained the relaxed crystal, in r²SCAN."], "structure": {"cell": {"a": 3.169}, "sites": [["W", "2a", 0, 0, 0]], "relaxed_in": "r²SCAN", "starting_structure": "a measured one from the Crystallography Open Database"}, "values": {"bulk_modulus_in_GPa": 322, "shear_modulus_in_GPa": 162, "Young's_modulus_in_GPa": 417}, "notes_on_the_results": {"notes": ["Elastic constants in GPa (atoms relaxed under strains of about 2%): C₁₁ = 557, C₁₂ = 204, C₄₄ = 153.", "A polycrystal, by Hill's mean: bulk modulus 322 GPa, shear modulus 162 GPa, Young's modulus 417 GPa, Poisson's ratio 0.28."]}, "run_times": {"this_calculation": ["Our DFT code, r²SCAN relaxation in a fixed cell for the elastic constants, 2 runs (1 atom, 30×30×30 k-mesh, 1 step): 5 to 8 s each on 16 vCPUs (AMD EPYC)."]}}